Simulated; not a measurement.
{"formula": "KAu3Sn3", "space_group": "Pmmn", "property": "optical response and colour of a metal", "method": {"name": "r²SCAN", "program": "dft", "known_error": "In our tests on 21 metals, its reflectance near 633 nm missed the measured one by 4 percentage points in the median, but by 19 to 28 in copper, TiN and AuAl₂, and in an earlier test by 38 in VN."}, "notes": ["The spectrum is that of independent particles, without local fields or spin–orbit coupling. The free electrons' damping isn't calculated, but taken as 0.1 eV. The transitions between bands are smeared by 0.1 eV, and their lifetimes, which would smooth peaks and dips, are left out.", "A reflectance is a flat surface's at normal incidence, and the colour is that of its mirror reflection in daylight. They and ε are means over polarisations. The film is free-standing and has that mean ε, and the sunlight is AM1.5G. The sphere is far smaller than the wavelength, and a value for a range is a mean over photon energy.", "r²SCAN puts the filled d bands of Au too high, so any transitions from them begin too low, in a true metal by some tenths of an eV.", "The lowest plasmon is taken as the first energy at which ε₁ rises through zero with an ε₂ under 2, or under 5 if that zero is sharp. The strongest peak of energy loss can lie far higher. Over 8 eV ε₁ often grazes zero, so the plasmon can be many eV wide, and another zero could have counted. Its energy hasn't been tested against measurement."], "structure": {"origin_choice": 2, "cell": {"a": 4.67, "b": 7.756, "c": 9.405}, "sites": [["K", "2a", 0.25, 0.25, 0.2359], ["Au", "2b", 0.25, 0.75, 0.4258], ["Au", "4e", 0.25, 0.0361, 0.9157], ["Sn", "2b", 0.25, 0.75, 0.1112], ["Sn", "4e", 0.25, 0.0464, 0.6213]], "relaxed_in": "r²SCAN", "starting_structure": "a measured one from the Crystallography Open Database"}, "values": {"unscreened_plasma_energy_of_free_electrons_eV": 4.25, "least_unscreened_plasma_energy_over_polarisations_eV": 3.71, "polarisation_of_plasmon_and_onset": "along a", "lowest_plasmon_eV": 11.21, "interband_onset_eV": null, "reflectance_percent": {"450 nm": 64, "550 nm": 63, "633 nm": 66, "650 nm": 66}, "permittivity_at_633_nm": {"ε1": -10, "ε2": 23}, "interband_ε2": {"0.5 eV": 64, "0.75 eV": 52, "1 eV": 39, "1.25 eV": 37, "1.5 eV": 35, "2 eV": 22, "3 eV": 10, "5 eV": 4.5}, "plasmonic_quality_−ε1/ε2_at_633_nm": 0.44, "colour_CIELAB": {"L*": 84, "a*": 2, "b*": 0, "C*": 2}, "sunlight_absorbed_by_an_opaque_piece_percent": 35, "daylight_through_a_10_nm_film_percent": 21, "width_of_hyperbolic_range_eV": 0.0, "absorption_of_a_small_sphere_in_water_um2_per_um3": {"400 to 700 nm": 15, "700 to 1350 nm": 4.0}, "mean_interband_ε2_from_800_to_2500_nm": 44}, "ground_state": {"method": "r²SCAN", "program": "dft", "energy_above_hull_meV_per_atom": 0, "magnetic_order": "none"}, "notes_on_the_results": {"notes": ["The free electrons' plasma energy is 4.25 eV (4.8 along a, 3.7 along b and 4.2 along c). The plasmon is given for light polarised along a, where the crystal conducts best. With the transitions between bands, the lowest plasmon lies at 11.21 eV, where that polarisation's ε₁ rises through zero and ε₂, with the free electrons' part, is 1.1.", "For light polarised along a, the ε₂ of the transitions between bands is already over 1 at 0.3 eV, the lowest energy that is looked at, so no onset is given. A clear window, in which it stays under 1 just above the plasmon, is looked for only where the plasmon lies under 5 eV.", "At 633 nm, by axis, ε is −16 + 23i along a, −3.0 + 24i along b and −12 + 23i along c. Depending on the polarisation, it reflects 71% along a, 59% along b and 67% along c, a contrast of 12 points.", "The absorption of a small sphere of it in water has no strong, clear peak between 0.5 and 5 eV, but rises to 113 μm² per μm³ by 5 eV. The sphere's plasmon needs ε₁ near −3.5 and a small ε₂.", "From 0.95 eV to 1.34 eV, ε₁ is negative for one polarisation and positive for another. But to count as hyperbolic it has to be larger in size than ε₂ in both, and no such range is 0.05 eV wide. Within that stretch it comes nearest at 1.12 eV, where ε is −11 + 39i along a, 8.8 + 32i along b and −9.6 + 45i along c."]}, "run_times": {"this_property": ["r²SCAN single point with independent-particle optics (14 atoms, 200 k-points, 100-point k-mesh for the optics, 205 bands, k·p interpolation between the k-points): 3.0 min on 4 vCPUs (AMD EPYC)."]}}